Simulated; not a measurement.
{"formula": "TiVZn6", "space_group": "P-6m2", "property": "orbital make-up of the electronic states", "method": {"name": "r²SCAN, with Löwdin's projections of the states", "program": "our DFT code", "known_error": "In our tests on 61 crystals, our DFT code and VASP agreed within 0.05 eV on a centre and 1 point on a share nine times in ten, but another choice of orbitals often changes a share by 10 to 60% of itself, and typically moves a centre by 0.1 eV, or by 0.3 for an early metal's d and 0.7 for a metal's p."}, "notes": ["Our DFT code projects the states on free atoms' orbitals, made orthogonal by Löwdin's method, and our own script averages over energy, so counts and shares are approximate.", "A shell's centre is the mean energy of the middle 80% of its filled states, over all its element's atoms, and its marks are the means around their 10% and 90% points. Its count includes its share of the bonds, so a formally empty shell has one too.", "In our tests against measurement (in arXiv:1505.05245 and arXiv:2007.11150), r²SCAN put the d states of Zn and Cd 1.6 to 3.2 eV too high.", "Energies are from the Fermi level, and states are counted down to −17 eV. A shell may have gaps between its marks, so its centre is a mean and needn't be a level. Weight in a distant band can pull a mark far out, and the centre too.", "Densities of states are of both spins, and are converged to about 5%, except beside narrow peaks and in dips. Those at the Fermi level are averaged over about 0.1 eV, so beside a steep edge they take in its tail.", "The rest of the states lies in shells that aren't named, such as most elements' outer s, or in no orbital, as between the atoms. Most metals' empty p shells aren't projected on, so their neighbours' counts and shares take in part of that weight.", "The remaining notes are on the crystal's structure and ground state.", "r²SCAN can give a metal moments that are too large, or that the real one lacks, and can choose the wrong order."], "caution": "The crystal's structure or ground state is in some doubt; see the notes after the results.", "values": {"filled_shells": {"Ti 3d": {"electrons_per_atom": 3.5, "centre_eV": -1.45, "lower_mark_eV": -5.1, "upper_mark_eV": -0.2}, "V 3d": {"electrons_per_atom": 4.3, "centre_eV": -1.36, "lower_mark_eV": -4.2, "upper_mark_eV": -0.3}, "Zn 3d": {"electrons_per_atom": 10.0, "centre_eV": -7.51, "lower_mark_eV": -8.1, "upper_mark_eV": -7.0}}, "states_at_the_fermi_level_per_eV_per_atom": 0.48, "mean_states_per_eV_per_atom_in_ranges_from_the_fermi_level": {"−1.5 to 0 eV": 0.6, "−0.3 to 0 eV": 0.62, "0 to 0.3 eV": 0.3, "0 to 1.5 eV": 0.52}, "shares_at_the_fermi_level_percent": {"Ti 3d": 37, "V 3d": 34, "Zn 3d": 2, "the rest": 27}, "states_at_the_fermi_level_per_eV_per_atom_of_its_element": {"Ti 3d": 1.4, "V 3d": 1.29, "Zn 3d": 0.014}}, "structure": {"cell": {"a": 5.527, "c": 4.309}, "sites": [["Ti", "1a", 0, 0, 0], ["V", "1d", "1/3", "2/3", 0.5], ["Zn", "3j", 0.5012, 0.4988, 0], ["Zn", "3k", 0.8312, 0.1688, 0.5]], "relaxed_in": "r²SCAN", "starting_structure": "a calculated one from the Alexandria database"}, "ground_state": {"method": "r²SCAN", "program": "our DFT code", "energy_above_hull_meV_per_atom": 34, "magnetic_order": "antiferromagnetic"}, "notes_on_the_results": {"notes": ["Within 1.5 eV of the Fermi level the density of states, per eV and atom and averaged over about 0.1 eV, is highest (0.79) at +1.10 eV. Within 1.5 eV of the Fermi level it is lowest (0.27) at +0.20 eV.", "The remaining notes are on the crystal's structure and ground state.", "Another structure of this formula, one from Alexandria in space group P4/mmm, lies 31 meV per atom below the crystal.", "A non-collinear magnetic order, of which none was calculated, is likely to be lower.", "In its magnetic order, a distortion shifts atoms by up to 0.01 Å, which is averaged out in the structure that is given."]}, "run_times": {"this_property": ["Our DFT code, r²SCAN single point with density of states (16 atoms, 224 k-points, 1,260-point k-mesh for the density of states, spin-polarised): 1.9 min on 16 vCPUs (AMD EPYC)."]}}